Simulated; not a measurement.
{"formula": "MgCrV(PO4)2F2", "space_group": "P-1", "property": "band gap", "method": {"name": "HSE06, without phonons or spin–orbit coupling", "program": "dft", "known_error": "In our tests on 44 magnetic insulators of 3d metals, HSE06 missed the measured gap, mostly an edge of absorption, by 0.7 eV on average, and was usually too wide."}, "notes": ["Whether the gap is direct is judged in the zone of the magnetic cell, which is twice as large as the crystal's primitive cell and folds its bands.", "Excitations within a partly filled d shell can absorb light far below this gap.", "The remaining notes are on the crystal's structure and ground state.", "r²SCAN+U can choose the wrong magnetic order, or give one to a crystal that really has none."], "structure": {"cell": {"a": 5.087, "b": 5.384, "c": 7.277, "alpha": 110.87, "beta": 108.65, "gamma": 91.8}, "sites": [["Mg", "1a", 0, 0, 0], ["Cr", "1c", 0, 0.5, 0], ["V", "1f", 0.5, 0, 0.5], ["P", "2i", 0.3834, 0.6038, 0.7453], ["O", "2i", 0.1791, 0.6812, 0.8688], ["O", "2i", 0.3095, 0.3103, 0.0897], ["O", "2i", 0.3231, 0.3014, 0.6261], ["O", "2i", 0.3466, 0.769, 0.6112], ["F", "2i", 0.1443, 0.8538, 0.2311]], "relaxed_in": "r²SCAN+U (U = 1 eV on Cr and 1 eV on V)", "starting_structure": "a calculated one from the Materials Project"}, "values": {"band_gap_eV": 3.28, "gap_type": "direct", "least_direct_gap_eV": 3.28, "sizes_of_the_largest_moments_within_atomic_spheres_μB": {"Cr": 2.46, "V": 1.55}}, "ground_state": {"method": "r²SCAN+U", "program": "dft", "energy_above_hull_meV_per_atom": 39, "band_gap_eV": 1.69, "magnetic_order": "antiferromagnetic"}, "run_times": {"this_property": ["HSE06 single point with band energies (30 atoms, 24 k-points, bands at 4 k-points, spin-polarised): 2.2 min on 16 vCPUs (AMD EPYC)."]}}